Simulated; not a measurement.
{"formula": "CoO", "space_group": "R-3m", "property": "lattice thermal conductivity", "of": {"temperature_K": 300}, "method": {"name": "the phonons' Boltzmann equation with three-phonon, four-phonon and isotope scattering but none by spins, and wave-like tunnelling between branches, on forces from r²SCAN+U", "program": "The DFT code, phono3py 4.13 and FourPhonon 1.3, with our own scripts for the force constants", "known_error": "In our test of r²SCAN near 300 K on 44 crystals that are bonded in three dimensions, it lay typically 13% above single crystals' measured values and 50% above polycrystals', and one in ten was off by a factor of 2. None of those was a metal or a magnet, or held hydrogen."}, "notes": ["The conductivity is a mean over directions, for the perfect lattice as it is at 0 K, whether or not that survives to this temperature.", "The force constants were fitted to the forces in 84 randomly displaced supercells, with Born charges found by perturbation theory with PBEsol+U, on the crystal as relaxed in that, with a U of 3.32 eV on Co.", "The forces are those of the antiferromagnetic state that was calculated, at 0 K. Heat that the spins carry is left out, and so is their scattering of phonons. That scattering would lower the lattice's part, above all where the spins are disordered. In our test at 300 K, MnF₂, MnO and MnTe, and NiO and Fe₂O₃ with a U, came out at 0.7 to 1.4 times their measured conductivities, but Cr₂O₃ at 3.4 times.", "The strongest bonds set the cubic forces' share, which says little of a loosely held atom.", "The carriers' medians are weighted by the heat that each mode carries, and that of the free path needn't be the product of the other two. These medians follow whichever modes still carry the heat, so more scattering can raise them.", "Branches are counted from the lowest at each wavevector.", "The phonons' mesh has 9,747 wavevectors, and a listed mode's share of the heat is that of all its equivalent wavevectors together. The modes nearest Γ also stand for the longer waves that the mesh misses, so their shares, and those of the lowest frequencies, depend on the mesh.", "Tunnelling between branches is in the conductivity, and is left out of the shares of the heat and of the medians.", "The grains' walls are taken to scatter every phonon. The values by axis within one grain include tunnelling.", "The heat capacity and the diffusivity too are the vibrations' alone.", "Wavevectors q are in the reciprocal axes of the conventional cell.", "The remaining notes are on the crystal's structure and ground state.", "In our tests on oxides, the gap in r²SCAN with a U missed measured ones by 0.5 eV on average, and was about as often too wide as too narrow.", "r²SCAN+U can choose the wrong magnetic order, or give one to a crystal that really has none.", "With a U, an order of the d orbitals can distort a crystal far more than it really does."], "caution": "The crystal's structure or ground state is in some doubt; see the notes after the results.", "structure": {"cell": {"a": 3.025, "c": 7.321}, "sites": [["Co", "3a", 0, 0, 0], ["O", "3b", 0, 0, 0.5]], "relaxed_in": "r²SCAN+U (U = 2.3 eV on Co)", "starting_structure": "a measured one from the Crystallography Open Database"}, "values": {"conductivity_W_per_m_K": 21, "conductivity_by_axis_W_per_m_K": {"a": 18, "b": 18, "c": 26}, "isotopically_pure_conductivity_W_per_m_K": 21, "conductivity_in_100_nm_grains_W_per_m_K": 14, "conductivity_by_axis_within_one_100_nm_grain_W_per_m_K": {"a": 12, "b": 12, "c": 16}, "frequency_below_which_heat_is_carried_in_100_nm_grains_cm-1": {"50%": 157, "90%": 318}, "percent_of_heat_by_the_lowest_three_branches_in_100_nm_grains": 87, "lattice_thermal_diffusivity_mm2_per_s": 5.9, "isochoric_heat_capacity_MJ_per_m3_K": 3.58, "heat_carriers": {"median_free_path_nm": 24, "median_speed_km_per_s": 3.4, "median_lifetime_ps": 6.8, "percent_of_heat_capacity_that_carries_half_the_heat": 2.2}, "frequency_below_which_heat_is_carried_cm-1": {"50%": 113, "90%": 265}, "percent_of_heat_by_frequency_cm-1": {"0 to 50": 25, "50 to 100": 20, "100 to 150": 18, "150 to 200": 17, "200 to 250": 8, "250 to 300": 4, "300 to 350": 4, "over 350": 4}, "percent_of_heat_by_branch": {"1": 32, "2": 26, "3": 34, "4": 4, "5": 4, "6": 1}, "modes_that_carry_the_most_heat": [{"branch": 3, "at": "q = (0, 0, 1/9)", "equivalent_wavevectors": 2, "frequency_cm-1": 34, "speed_km_per_s": 6.7, "lifetime_ps": 360, "percent_of_heat": 5.2}, {"branch": 2, "at": "q = (0, 1/19, 1/9)", "equivalent_wavevectors": 6, "frequency_cm-1": 30, "speed_km_per_s": 3.5, "lifetime_ps": 330, "percent_of_heat": 4.2}, {"branch": 3, "at": "q = (1/19, 0, 0)", "equivalent_wavevectors": 6, "frequency_cm-1": 45, "speed_km_per_s": 6.7, "lifetime_ps": 73, "percent_of_heat": 4.1}, {"branch": 1, "at": "q = (0, 1/19, 1/9)", "equivalent_wavevectors": 6, "frequency_cm-1": 28, "speed_km_per_s": 3.4, "lifetime_ps": 340, "percent_of_heat": 3.9}, {"branch": 3, "at": "q = (1/19, 0, 1/9)", "equivalent_wavevectors": 6, "frequency_cm-1": 58, "speed_km_per_s": 6.8, "lifetime_ps": 47, "percent_of_heat": 2.2}, {"branch": 1, "at": "q = (1/19, 0, 2/9)", "equivalent_wavevectors": 6, "frequency_cm-1": 42, "speed_km_per_s": 3.5, "lifetime_ps": 200, "percent_of_heat": 1.9}, {"branch": 2, "at": "q = (0, 2/19, 2/9)", "equivalent_wavevectors": 6, "frequency_cm-1": 59, "speed_km_per_s": 3.4, "lifetime_ps": 98, "percent_of_heat": 0.8}, {"branch": 1, "at": "q = (0, 2/19, 2/9)", "equivalent_wavevectors": 6, "frequency_cm-1": 56, "speed_km_per_s": 3.2, "lifetime_ps": 110, "percent_of_heat": 0.8}], "heat_capacity_weighted_anharmonic_linewidth_percent_of_frequency": 2.5, "cubic_forces_at_classical_thermal_displacements_percent_of_harmonic": 18, "four_phonon_percent_of_heat_carrying_phonons_scattering": 9, "tunnelling_percent_of_conductivity": 1}, "ground_state": {"method": "r²SCAN+U", "program": "dft", "energy_above_hull_meV_per_atom": 0, "magnetic_order": "antiferromagnetic"}, "notes_on_the_results": {"notes": ["The conductivity would be 11% higher without four-phonon scattering, and 3% lower in the relaxation-time approximation.", "Our own correction for the longest sound waves, which phono3py's mesh samples poorly, gives 8% of the conductivity.", "By the fitted force constants, the lowest optical mode at Γ is 308 cm⁻¹, moving the atoms mostly along c, with 79% of its kinetic energy on O and 21% on Co; and the lowest mode of the waves that double the cell, at q = (0, 1/2, 1), is 150 cm⁻¹, with 91% of its kinetic energy on Co. A mode can be low because its atoms are heavy, so these shares needn't show which atom is held most loosely.", "A separate calculation of its harmonic spectrum, by frozen waves, found no imaginary mode at its own wavevectors.", "The remaining notes are on the crystal's structure and ground state.", "The crystal's structure is within 0.1 Å of space group Fm-3m.", "The crystal's relaxation began in space group Fm-3m with 2 atoms in the primitive cell, and didn't keep that symmetry.", "The lowest calculated mixture of competing phases rests on the fitted energy of Co, with which that metal's compounds are usually off by 0.1 eV for each of its atoms, and seldom by over 0.3. Alloys and other metal-rich compounds of Co are left out in r²SCAN+U, and one of them might lower the mixture."]}, "run_times": {"this_property": ["Drawing of randomly displaced supercells: 1 s on 4 vCPUs (AMD EPYC).", "r²SCAN+U single point, 6 runs (32 atoms, spin-polarised): from 18 s (16 k-points) to 30 s (3×3×3 k-mesh) on 16 vCPUs (AMD EPYC), summing to 2.4 min.", "r²SCAN+U single point, 82 runs (spin-polarised): from 14 s (16 atoms, 18 k-points) to 95 s (32 atoms, 12 k-points) on 4 vCPUs (AMD EPYC), summing to 50 min.", "PBEsol+U single point, 5 runs (4 atoms, spin-polarised): from 5 s (256 k-points) to 11 s (1,323 k-points) on 4 vCPUs (AMD EPYC), summing to 35 s.", "PBEsol+U search for the lowest filling of the orbitals, 2 runs (4 atoms, 64 k-points, spin-polarised, light settings): 2 to 8 s each on 4 vCPUs (AMD EPYC).", "PBEsol+U relaxation (4 atoms, 256 k-points, spin-polarised, 5 steps): 11 s on 4 vCPUs (AMD EPYC).", "PBEsol+U single point with band energies, 3 runs (4 atoms, 1,323 k-points, spin-polarised): from 10 s (bands at 17 k-points) to 13 s (bands at 156 k-points) on 4 vCPUs (AMD EPYC), summing to 33 s.", "PBEsol+U DFPT permittivity and Born charges with their ground state (4 atoms, 392 k-points, further k-points of its own for the field's response, spin-polarised): 54 s on 4 vCPUs (AMD EPYC).", "phono3py and FourPhonon, phonon Boltzmann transport with three-phonon scattering and randomly sampled four-phonon processes, after a fit of force constants to given forces (2 atoms, 9,747 three-phonon q-points): 5.5 min on 16 vCPUs (Intel Xeon).", "Together these used 5.6 vCPU-hours."]}}